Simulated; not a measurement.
{"formula": "Dy5(BO3)2F9", "space_group": "C2/c", "property": "Bader charges", "method": {"name": "r²SCAN, with Bader's analysis of the density", "program": "our DFT code", "known_error": "In our tests on ten compounds of lanthanides with 4f in the core, our DFT code's charge on the lanthanide was 0.03 to 0.08 e higher than VASP's, and no other element's differed by more."}, "notes": ["A Bader charge is not an oxidation state: in a salt it's usually smaller, and in an alloy it also counts how the atoms share the space.", "Our own script averages the atoms' charges, and gives any maximum of the density on a bond between two like atoms of a non-metal or metalloid to those atoms.", "The remaining notes are on the crystal's structure and ground state.", "Dy is calculated as trivalent, with its 4f electrons held in the core, so their moment and levels are left out. Its PAW file is pslibrary's, regenerated with an added f projector that was set by agreement with VASP.", "The gap in r²SCAN is usually too narrow, but the 4f levels that are left out, above all Pr's and Tb's, can really lie inside a wide gap, and make the real one narrower still."], "values": {"mean_charges_e": {"Dy": 2.35, "B": 2.42, "O": -1.55, "F": -0.81}, "mean_basin_volumes_Å3": {"Dy": 12.5, "B": 1.3, "O": 12.2, "F": 12.4}}, "structure": {"cell": {"a": 20.326, "b": 6.074, "c": 8.228, "beta": 100.08}, "sites": [["Dy", "4e", 0, 0.1076, 0.25], ["Dy", "8f", 0.1101, 0.3886, 0.904], ["Dy", "8f", 0.194, 0.121, 0.3186], ["B", "8f", 0.1116, 0.0964, 0.5615], ["O", "8f", 0.0915, 0.2391, 0.4343], ["O", "8f", 0.0928, 0.1034, 0.7143], ["O", "8f", 0.159, 0.0591, 0.0382], ["F", "4e", 0, 0.4848, 0.25], ["F", "8f", 0.0313, 0.1798, 0.9833], ["F", "8f", 0.1323, 0.4242, 0.1838], ["F", "8f", 0.2111, 0.4248, 0.4808], ["F", "8f", 0.2236, 0.2252, 0.7882]], "relaxed_in": "r²SCAN", "starting_structure": "a calculated one from the Materials Project"}, "ground_state": {"method": "r²SCAN", "program": "our DFT code", "energy_above_hull_meV_per_atom": 12, "magnetic_order_without_4f_moments": "none"}, "run_times": {"this_property": ["Our DFT code, r²SCAN single point with Bader charges (44 atoms, 100 k-points): 51 s on 16 vCPUs (AMD EPYC)."]}}